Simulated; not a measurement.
{"formula": "TaSbO4", "space_group": "Cmc2_1", "property": "spin–orbit splittings at the band edges", "method": {"name": "r²SCAN with spin–orbit coupling", "program": "dft", "known_error": "In our tests on 11 semiconductors with no atom heavier than tellurium, r²SCAN's split-off energies were typically 5% under the measured ones (in Carrier and Wei, arXiv:cond-mat/0403409), while its gaps are usually too narrow, and its spin splittings have had only one test against measurement (Sakano et al., arXiv:1205.3005)."}, "notes": ["The bands, and so the gap, were made self-consistent with spin–orbit coupling, with no atom moved.", "Coordinates of k are in the reciprocal axes of the conventional cell.", "The remaining notes are on the crystal's structure and ground state.", "In a wide-gap oxide of Ti, V, Nb, Ta, Mo or W, the gap in r²SCAN is typically 0 to 15% below the measured edge of absorption, by our tests."], "structure": {"cell": {"a": 3.924, "b": 14.711, "c": 5.749}, "sites": [["Ta", "4a", 0, 0.0899, 0], ["Sb", "4a", 0, 0.3279, 0.0762], ["O", "4a", 0, 0.0134, 0.2586], ["O", "4a", 0, 0.1742, 0.7122], ["O", "4a", 0, 0.1999, 0.1833], ["O", "4a", 0, 0.3984, 0.4231]], "relaxed_in": "r²SCAN", "starting_structure": "a calculated one from the Alexandria database"}, "values": {"r²SCAN_gap_without_the_coupling_eV": 3.06, "r²SCAN_gap_with_the_coupling_eV": 3.01, "valence_top_at": "near k = (0.06, 0, 0.4)", "conduction_bottom_at": "Γ", "valence_spin_splitting_meV": 14, "conduction_spin_splitting_meV": 0, "conduction_spin_splitting_coefficient_α_eV_Å": "under 0.05"}, "measured": ["Measured on SbTaO4 (phase not stated): band gap 3.7 eV (powder)."], "ground_state": {"method": "r²SCAN", "program": "dft", "energy_above_hull_meV_per_atom": 57, "magnetic_order": "none"}, "notes_on_the_results": {"notes": ["Without the coupling, neither edge is a threefold level that lies clear of the other bands, so no split-off energy is given.", "Spins at the valence edge: the band's two branches lie 14 meV apart. The edge lies 0.145 Å⁻¹ from the zone-boundary point k = (0, 0, 0.5), where time reversal makes them meet, and 70 meV higher than the band there. That is more than the splitting, so the edge has been moved by something else, and no linear coefficient describes it.", "Spins at the conduction edge: the band's two branches lie within 1 meV of each other. Near Γ they have no splitting that is linear in k, or one with a coefficient under 0.05 eV Å. The fit gives about 0.035, which is too small to be resolved here.", "The remaining notes are on the crystal's structure and ground state.", "The crystal lies 57 meV per atom above another structure of this formula, one from the Materials Project in space group Pnna."]}, "run_times": {"this_property": ["r²SCAN+SOC single point with band energies (12 atoms, 48 k-points, with a search for the band edges over many further k-points): 29 s on 16 vCPUs (Intel Xeon)."]}}